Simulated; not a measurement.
{"formula": "BiFeO3", "space_group": "Pm", "property": "lattice thermal conductivity", "of": {"temperature_K": 300}, "method": {"name": "harmonic phonons by finite displacements in r²SCAN+U", "program": "Our DFT code for the forces and phonopy 4.13 for the interpolation, with our own scripts for the force constants and sums", "known_error": "In our tests of r²SCAN, 11 of 136 crystals with a measured structure had an imaginary mode, and in 7 crystals whose lowest mode was at 20i to 73i cm⁻¹, VASP's lay within 9 cm⁻¹ of it."}, "notes": ["Wavevectors q are in the reciprocal axes of the conventional cell.", "The vibrations are calculated without spin–orbit coupling, which can shift them with such heavy atoms.", "The remaining notes are on the crystal's structure and ground state.", "In our tests on oxides, the gap in r²SCAN with a U missed measured ones by 0.5 eV on average, and was about as often too wide as too narrow.", "With spin–orbit coupling a gap in r²SCAN+U is usually too narrow, so it needn't be nearer the real one than the gap without.", "r²SCAN+U can choose the wrong magnetic order, or give one to a crystal that really has none."], "caution": "Some of these results are doubtful; see the notes after them.", "structure": {"cell": {"a": 3.835, "b": 3.688, "c": 4.805, "beta": 93.86}, "sites": [["Bi", "1a", 0, 0, 0], ["Fe", "1b", 0.4257, 0.5, 0.5738], ["O", "1a", 0.4217, 0, 0.7187], ["O", "1b", 0.3695, 0.5, 0.1885], ["O", "1b", 0.9283, 0.5, 0.7025]], "relaxed_in": "r²SCAN+U (U = 2.5 eV on Fe)", "starting_structure": "a calculated one from the Alexandria database"}, "values": {"conductivity_W_per_m_K": null}, "ground_state": {"method": "r²SCAN+U", "program": "our DFT code", "energy_above_hull_meV_per_atom": 9, "magnetic_order": "antiferromagnetic"}, "notes_on_the_results": {"notes": ["No conductivity was calculated, since the Boltzmann equation needs every phonon to be real.", "There are imaginary modes at 4 of the 8 wavevectors that were calculated. The lowest calculated mode is 65i cm⁻¹ at q = (0, 1/2, 1/2). It has 54% of its kinetic energy on O and 44% on Bi. O moves furthest. So the crystal would distort at 0 K, unless zero-point motion prevents it. Heat can make such a structure stable, which harmonic phonons can't show.", "The remaining notes are on the crystal's structure and ground state.", "Another structure of this formula, a measured one (COD 2102909) in space group R3c, lies 5 meV per atom below the crystal."]}, "run_times": {"this_property": ["Our DFT code, r²SCAN+U single point (10 atoms, 192 k-points, spin-polarised): 24 s on 4 vCPUs (AMD EPYC).", "Our DFT code, r²SCAN+U single point, 82 runs (spin-polarised): from 9 s (10 atoms, 192 k-points) to 27 s (20 atoms, 96 k-points) on 16 vCPUs, summing to 23 min.", "Our DFT code, PBEsol+U single point, 2 runs (10 atoms, spin-polarised): 10 s (75 k-points) and 25 s (288 k-points) on 4 vCPUs (AMD EPYC).", "Our DFT code, PBEsol+U relaxation (10 atoms, 75 k-points, spin-polarised, 7 steps): 14 s on 4 vCPUs (AMD EPYC).", "Our DFT code, PBEsol+U single point with band energies (10 atoms, 288 k-points, bands at 114 k-points, spin-polarised): 15 s on 16 vCPUs (AMD EPYC).", "Our DFT code, PBEsol+U single point with band energies (10 atoms, 288 k-points, bands at 25 k-points, spin-polarised): 25 s on 4 vCPUs (AMD EPYC).", "Our DFT code, PBEsol+U DFPT permittivity and Born charges with their ground state (10 atoms, 108 k-points, further k-points of its own for the field's response, spin-polarised): 27 s on 16 vCPUs (AMD EPYC).", "phonopy, phonon spectrum and thermal properties from given force constants (5 atoms): 2 s on 4 vCPUs (AMD EPYC).", "phonopy, phonon density of states from given force constants (5 atoms): 2 s on 4 vCPUs (AMD EPYC).", "Together these used 6.4 vCPU-hours."]}}